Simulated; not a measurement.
{"formula": "LaAuPb", "space_group": "P6_3/mmc", "property": "Mössbauer parameters", "of": {"nucleus": "197Au"}, "method": {"name": "r²SCAN", "program": "dft", "known_error": "Those of linear gold(I) were 11 to 38% too small, and those of square-planar gold(III) up to 1.9 mm/s off, most of all where the measured one is near zero."}, "notes": ["Spin–orbit coupling is left out, which can move the gradients at and beside Au and Pb. In our tests it moved some heavy elements' by next to nothing, and Bi's in Bi₂Se₃ by over half.", "The line was fitted to shifts from −1.47 to +2.45 mm/s, so one outside that range may be further off.", "The remaining notes are on the crystal's structure and ground state.", "A real form can lie above another if it is made at high pressure or temperature. DFT can also misrank two forms, as r²SCAN puts rutile above anatase, and hcp Co above bcc."], "structure": {"cell": {"a": 4.831, "c": 8.248}, "sites": [["La", "2a", 0, 0, 0], ["Au", "2c", "1/3", "2/3", 0.25], ["Pb", "2d", "1/3", "2/3", 0.75]], "relaxed_in": "r²SCAN", "starting_structure": "a calculated one from the Materials Project"}, "values": {"sites": {"Au": {"isomer_shift_mm_per_s": null, "quadrupole_splitting_mm_per_s": 2.77, "Vzz_1e21_V_per_m2": 26.1, "asymmetry": 0, "Vzz_axis": "along c"}}}, "ground_state": {"method": "r²SCAN", "program": "dft", "energy_above_hull_meV_per_atom": 101, "magnetic_order": "none"}, "notes_on_the_results": {"notes": ["The parameters are for atoms at rest. Velocities are for the γ ray of 77.3 keV. The splitting has the sign of eQVzz, for the ground level's tabulated quadrupole moment Q of +547 mb (Stone, IAEA, INDC(NDS)-0833, 2021).", "At Au the isomer shift comes out as +3.56 mm/s.", "By Löwdin's projections in the DFT code, Au's d orbitals hold 9.65 electrons, and dxy + dx²−y² − (dxz + dyz)/2 − dz² is −0.07, with z along the axis of Vzz. These counts move charge from anions to cations, so they compare only between sites with like neighbours, and to about 0.03 electron. A positive imbalance makes Vzz more positive, but uneven p orbitals, which aren't counted, often outweigh it.", "The isomer shift is against a source in Pt, from the density at the nucleus by a straight line that is fitted to the measured shifts of 12 sites. It misses those by nearly a fifth of their range, so the shift isn't given as a value.", "The remaining notes are on the crystal's structure and ground state.", "The crystal lies 101 meV per atom above another structure of this formula, one built by analogy with a form of GdAuPb, in space group F-43m."]}, "run_times": {"this_property": ["r²SCAN single point with electric field gradients (6 atoms, 2,890 k-points): 64 s on 4 vCPUs (Intel Xeon).", "r²SCAN single point with electric field gradients on a coarser k-mesh as a check (6 atoms, 1,352 k-points): 34 s on 4 vCPUs (Intel Xeon).", "r²SCAN single point (6 atoms, 600 k-points): 12 s on 4 vCPUs (AMD EPYC).", "Together these used 7.3 vCPU-minutes."]}}